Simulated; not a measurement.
{"material": "amorphous SiO₂/largely crystalline HfO₂ with an oxide layer of 75% Y and 25% P", "family": "dipole layers between amorphous silica and largely crystalline hafnia", "design": {"dopant": "P", "codopant": "Y", "share": 75}, "added_cations_1e14_per_cm2": {"P": 1.81, "Y": 5.44}, "method": "Learned potentials made this structure. NEP89 quenched the two films, and PET-MAD relaxed them, and then, with every mass set to 25 u, melted the middle of the stack at 5000 K, held it at 3200 K for 4.5 ps, cooled it to 1400 K in 9 ps and then to 100 K, and relaxed it. r²SCAN at 500 eV (PAW, Γ point, dipole correction) then relaxed it for up to 12 steps, towards 0.12 eV/Å. Atoms tagged 0 stayed where the potentials put them, and those tagged 2 moved as one body. The undoped stacks' and crystalline oxides' values were calculated beforehand in the DFT code, with the same PAW files. A threshold shift is the vacuum step of a blank, which is the same stack with a layer of HfO₂, less this stack's. In trials with P alone, no chain of bonds joined the silica to the hafnia in 3 of 16 cells. The shift of such a cell is that of two separate faces with the oxide between them, and not of a bonded gate stack.", "check_against_measurements": "This method missed its check: for six elements, differences between mean shifts were 0.32 V off, where 0.25 was allowed and predicting no change gives 0.44. That supports a large change's direction, and not its size. The other quantities are unchecked. No measured shift was compared for P. Measured with Y alone, in other stacks: −0.14 V for 0.1 nm of its oxide, and −0.22 V for 0.7 nm (Zheng et al., IEEE Transactions on Electron Devices, 2022).", "limits": "There is no silicon channel, gate metal or fixed charge, and the layer was put at the interface by hand. The potentials have no explicit long-range electrostatics. PET-MAD's energies favour large dipoles more than r²SCAN's do, so it probably exaggerates differences between layers. The slab's free faces can set its gap. The melt's height is fixed by an assumed volume for each oxide, which the added thickness mostly repeats.", "note": "This is one small glass. Its step scatters from glass to glass by 0.6 to 1.2 V, depending on the layer, so only the mean of many is a prediction. A state's shares are as the DFT code divides it among the atoms, and another division would give other shares.", "zero_of_the_shifts": "The blank only adds HfO₂ to HfO₂, which should shift nothing, yet its vacuum step lies 0.26 ± 0.05 V from that of the stack with no layer, for an unknown cause. So the zero of these shifts is unsure by about that much, and those from the blank were mostly more negative than the measured ones.", "threshold_shift_of_all_cells_V": {"mean": -0.339, "standard_error": 0.076, "cells": 128, "mean_from_the_stack_with_no_layer": -0.074}, "r2SCAN": {"vacuum_step_hafnia_less_silica_eV": -1.834, "slab_gap_eV": 3.731, "highest_filled_state_shares": {"Si": 0.02, "O": 0.94, "Hf": 0.0, "P": 0.0, "Y": 0.03}, "lowest_empty_state_shares": {"Si": 0.01, "O": 0.36, "Hf": 0.33, "P": 0.0, "Y": 0.3}, "threshold_shift_V": 0.002, "largest_force_left_eV_per_angstrom": 0.108, "dopants": {"P": {"effective_coordination_number": 3.97, "oxygen_bond_angstrom": 1.546, "share_of_its_oxygens_on_Si": 0.0, "share_of_its_oxygens_on_Hf": 0.12}, "Y": {"effective_coordination_number": 5.0, "oxygen_bond_angstrom": 2.241, "share_of_its_oxygens_on_Si": 0.45, "share_of_its_oxygens_on_Hf": 0.45}}, "Si_O_Si_bridges": 42, "oxygens_on_one_Si": 12, "O_O_bonds": 0}, "structure_from_the_learned_potentials": {"cell_angstrom": [10.5, 10.5, 30.0], "elements": "Si O O O O Si O Si O O O O O O O O Si O O O O Si Si O Si Si Si Si O O O O O O O O O Si O O O Si Si O O O Si O Si Si Si Si O O Si O O O O O O O Si Si O O Si Si O Si O O Hf O O O Hf O O Hf O Hf Hf Hf O O O Hf Hf Hf O O O O O O O O O O O Hf O Hf Hf O O O Hf Hf O Hf O Hf O O O O O Hf Hf O O O O O Hf O O O O Hf Hf O Hf O O O O O O O Hf Hf O O O P O O Y O O P O Y O Y O Y O Y Y O O O", "tags": "1111100110011010000000000111011101111111110010011001101101101011000000012121111111212112121212121221222211211111112122222122211122122111222212221111111111111111111111", "positions_angstrom": [[1.564, 9.85, 11.738], [6.611, 4.401, 12.006], [8.908, 1.204, 11.534], [2.042, 8.258, 11.604], [4.176, 10.469, 10.657], [8.188, 0.898, 7.036], [1.486, 5.811, 5.387], [3.186, 1.743, 13.32], [0.604, 6.085, 12.236], [5.612, 6.841, 7.384], [10.018, 4.666, 8.647], [8.122, 3.26, 10.133], [2.528, 5.513, 14.545], [2.063, 1.444, 8.007], [8.863, 9.208, 10.535], [3.98, 1.221, 6.059], [5.26, 0.381, 6.629], [0.76, 6.857, 7.703], [5.217, 0.581, 8.23], [10.128, 4.132, 6.14], [8.543, 2.496, 7.363], [6.962, 6.324, 8.182], [1.515, 7.2, 6.296], [6.756, 0.891, 6.224], [4.861, 9.972, 9.338], [1.868, 6.63, 11.4], [9.473, 2.436, 10.617], [0.366, 3.089, 17.161], [9.312, 0.175, 6.062], [2.827, 3.35, 12.956], [8.79, 5.565, 11.223], [3.182, 5.876, 12.024], [3.102, 7.544, 6.51], [0.056, 9.777, 12.409], [4.751, 1.645, 12.952], [2.329, 0.526, 12.558], [6.323, 9.443, 10.01], [2.462, 4.967, 16.054], [1.459, 10.364, 10.211], [10.344, 1.746, 9.419], [6.673, 5.497, 9.569], [6.485, 5.05, 13.485], [1.259, 4.335, 6.101], [4.125, 8.691, 8.645], [1.633, 5.99, 9.901], [7.865, 5.227, 7.317], [2.407, 1.551, 6.377], [9.71, 7.299, 15.149], [9.973, 4.93, 12.179], [0.943, 5.465, 8.524], [9.067, 4.085, 7.396], [7.794, 9.156, 9.338], [8.898, 9.558, 20.883], [0.387, 9.993, 7.926], [9.066, 10.115, 11.881], [3.766, 3.975, 16.292], [1.448, 0.438, 5.681], [7.036, 4.182, 14.784], [7.055, 6.534, 13.654], [7.754, 7.709, 8.615], [10.384, 3.504, 11.434], [8.077, 10.421, 8.381], [7.535, 4.691, 10.699], [3.337, 4.854, 13.275], [0.643, 8.482, 5.744], [5.111, 9.277, 6.305], [0.287, 9.986, 6.303], [4.492, 8.036, 7.188], [2.027, 2.975, 5.643], [0.948, 0.635, 8.928], [1.867, 4.512, 7.604], [2.889, 1.547, 14.882], [8.363, 9.573, 23.074], [5.786, 2.776, 20.139], [4.482, 9.566, 24.56], [6.104, 9.539, 20.801], [9.838, 0.927, 20.54], [3.684, 9.327, 16.394], [3.449, 7.862, 18.893], [5.802, 4.398, 16.391], [9.373, 2.973, 16.639], [9.878, 7.565, 20.519], [0.528, 0.812, 24.171], [2.09, 6.272, 19.22], [7.248, 0.824, 22.791], [8.57, 5.947, 20.936], [5.26, 5.21, 18.37], [5.78, 0.819, 24.185], [7.282, 2.338, 18.853], [3.12, 6.057, 23.08], [8.105, 4.268, 18.988], [1.673, 9.559, 24.599], [0.995, 8.073, 19.52], [4.482, 6.061, 24.562], [3.324, 6.208, 20.882], [1.674, 6.057, 24.599], [4.532, 9.356, 13.884], [6.927, 6.073, 24.613], [1.677, 2.558, 24.598], [0.527, 5.789, 20.409], [4.532, 4.317, 22.597], [0.53, 7.81, 24.176], [4.528, 0.814, 22.599], [0.529, 4.31, 24.174], [1.945, 2.391, 19.491], [6.011, 7.997, 18.746], [4.485, 2.569, 24.554], [8.608, 0.76, 18.904], [7.414, 9.538, 19.255], [7.184, 6.092, 19.029], [2.634, 6.164, 17.144], [4.728, 0.777, 20.412], [2.857, 4.28, 19.229], [9.713, 4.205, 20.419], [9.775, 0.824, 22.587], [3.417, 2.47, 20.968], [9.78, 7.818, 22.592], [4.532, 7.809, 22.602], [9.732, 9.573, 24.545], [5.779, 4.319, 24.187], [8.365, 6.073, 23.08], [6.096, 0.581, 18.84], [7.25, 7.821, 22.794], [6.928, 2.571, 24.607], [6.925, 9.571, 24.604], [0.963, 0.491, 19.565], [4.578, 4.428, 20.345], [3.521, 9.617, 20.917], [2.001, 0.81, 22.783], [9.734, 6.068, 24.553], [8.476, 2.506, 20.861], [8.363, 2.574, 23.076], [3.118, 9.56, 23.082], [0.539, 2.622, 20.938], [4.76, 7.945, 20.518], [0.306, 3.644, 18.714], [9.777, 4.321, 22.591], [2.006, 7.808, 22.79], [7.25, 4.326, 22.796], [2.002, 4.309, 22.785], [8.414, 7.738, 19.201], [9.736, 2.569, 24.547], [5.781, 7.817, 24.189], [3.118, 2.561, 23.076], [5.466, 0.427, 15.654], [6.164, 2.718, 17.199], [9.512, 4.616, 13.656], [9.871, 7.849, 16.629], [7.854, 9.75, 12.918], [1.574, 2.01, 17.374], [2.009, 9.586, 18.273], [7.052, 5.935, 16.85], [5.863, 8.444, 15.723], [4.841, 9.582, 15.355], [9.936, 6.53, 17.436], [4.673, 7.298, 17.19], [0.606, 8.723, 16.836], [9.104, 5.004, 15.642], [5.872, 6.086, 20.614], [7.8, 8.268, 14.599], [0.993, 4.292, 16.211], [5.579, 10.418, 12.256], [3.92, 1.688, 16.653], [4.877, 4.968, 13.874], [3.452, 0.983, 18.804], [8.581, 8.718, 16.765]]}, "structure_after_r2SCAN": {"cell_angstrom": [10.5, 10.5, 30.0], "elements": "Si O O O O Si O Si O O O O O O O O Si O O O O Si Si O Si Si Si Si O O O O O O O O O Si O O O Si Si O O O Si O Si Si Si Si O O Si O O O O O O O Si Si O O Si Si O Si O O Hf O O O Hf O O Hf O Hf Hf Hf O O O Hf Hf Hf O O O O O O O O O O O Hf O Hf Hf O O O Hf Hf O Hf O Hf O O O O O Hf Hf O O O O O Hf O O O O Hf Hf O Hf O O O O O O O Hf Hf O O O P O O Y O O P O Y O Y O Y O Y Y O O O", "tags": "1111100110011010000000000111011101111111110010011001101101101011000000012121111111212112121212121221222211211111112122222122211122122111222212221111111111111111111111", "positions_angstrom": [[1.492, 9.718, 11.705], [6.442, 4.248, 11.923], [8.849, 1.12, 11.536], [1.961, 8.135, 11.574], [4.189, 10.492, 10.655], [8.188, 0.898, 7.036], [1.486, 5.811, 5.387], [3.086, 1.541, 13.33], [0.493, 5.986, 12.219], [5.612, 6.841, 7.384], [10.018, 4.666, 8.647], [8.06, 3.176, 10.111], [2.304, 5.086, 14.502], [2.063, 1.444, 8.007], [8.845, 9.153, 10.53], [3.98, 1.221, 6.059], [5.26, 0.381, 6.629], [0.76, 6.857, 7.703], [5.217, 0.581, 8.23], [10.128, 4.132, 6.14], [8.543, 2.496, 7.363], [6.962, 6.324, 8.182], [1.515, 7.2, 6.296], [6.756, 0.891, 6.224], [4.861, 9.972, 9.338], [1.785, 6.512, 11.42], [9.406, 2.352, 10.608], [0.118, 2.513, 17.034], [9.312, 0.175, 6.062], [2.79, 3.099, 12.787], [8.665, 5.455, 11.272], [3.067, 5.726, 12.07], [3.102, 7.544, 6.51], [0.002, 9.705, 12.406], [4.69, 1.398, 13.217], [2.375, 0.267, 12.556], [6.312, 9.422, 10.001], [2.245, 4.452, 15.976], [1.435, 10.332, 10.212], [10.308, 1.702, 9.415], [6.644, 5.468, 9.548], [6.326, 4.764, 13.455], [1.259, 4.335, 6.101], [4.125, 8.691, 8.645], [1.626, 5.922, 9.91], [7.865, 5.227, 7.317], [2.407, 1.551, 6.377], [9.431, 7.026, 15.13], [9.876, 4.816, 12.179], [0.943, 5.465, 8.524], [9.067, 4.085, 7.396], [7.783, 9.154, 9.33], [8.613, 8.87, 20.781], [0.387, 9.993, 7.926], [9.002, 10.031, 11.896], [3.602, 3.536, 16.186], [1.448, 0.438, 5.681], [6.876, 3.763, 14.651], [6.934, 6.218, 13.709], [7.754, 7.709, 8.615], [10.321, 3.424, 11.41], [8.077, 10.421, 8.381], [7.437, 4.594, 10.675], [3.205, 4.602, 13.225], [0.643, 8.482, 5.744], [5.111, 9.277, 6.305], [0.287, 9.986, 6.303], [4.492, 8.036, 7.188], [2.027, 2.975, 5.643], [0.948, 0.635, 8.928], [1.867, 4.512, 7.604], [2.556, 1.398, 14.83], [8.059, 8.869, 22.995], [5.472, 2.086, 20.086], [4.178, 8.862, 24.481], [5.828, 8.848, 20.694], [9.54, 0.238, 20.454], [3.391, 8.6, 16.218], [3.228, 7.178, 18.838], [5.648, 3.786, 16.282], [9.156, 2.481, 16.43], [9.609, 6.868, 20.451], [0.224, 0.108, 24.092], [1.821, 5.612, 19.155], [6.944, 0.12, 22.712], [8.278, 5.248, 20.875], [5.018, 4.536, 18.326], [5.476, 0.115, 24.106], [6.965, 1.653, 18.806], [2.816, 5.353, 23.001], [7.827, 3.572, 18.919], [1.369, 8.855, 24.519], [0.754, 7.4, 19.506], [4.178, 5.357, 24.483], [3.023, 5.5, 20.816], [1.371, 5.352, 24.52], [4.549, 8.874, 13.82], [6.624, 5.369, 24.533], [1.374, 1.854, 24.519], [0.223, 5.095, 20.284], [4.228, 3.612, 22.518], [0.227, 7.106, 24.096], [4.225, 0.11, 22.52], [0.226, 3.605, 24.095], [1.633, 1.729, 19.411], [5.761, 7.294, 18.681], [4.182, 1.864, 24.474], [8.336, 0.111, 18.808], [7.182, 8.843, 19.1], [6.898, 5.398, 19.01], [2.36, 5.615, 17.101], [4.44, 0.089, 20.331], [2.588, 3.602, 19.115], [9.412, 3.515, 20.332], [9.471, 0.12, 22.508], [3.097, 1.775, 20.89], [9.476, 7.114, 22.512], [4.229, 7.105, 22.523], [9.429, 8.869, 24.466], [5.475, 3.615, 24.108], [8.062, 5.368, 23.001], [5.823, -0.101, 18.777], [6.947, 7.117, 22.715], [6.624, 1.866, 24.528], [6.621, 8.866, 24.525], [0.686, -0.167, 19.505], [4.282, 3.753, 20.258], [3.218, 8.935, 20.813], [1.698, 0.105, 22.704], [9.43, 5.363, 24.474], [8.167, 1.808, 20.793], [8.06, 1.869, 22.997], [2.814, 8.856, 23.002], [0.226, 1.949, 20.851], [4.519, 7.268, 20.452], [0.004, 2.985, 18.618], [9.473, 3.617, 22.512], [1.702, 7.104, 22.711], [6.946, 3.622, 22.717], [1.698, 3.605, 22.706], [8.152, 7.02, 19.149], [9.432, 1.865, 24.468], [5.477, 7.112, 24.11], [2.814, 1.857, 22.997], [5.098, -0.116, 15.744], [5.92, 2.1, 17.121], [9.44, 4.43, 13.642], [9.598, 7.433, 16.638], [7.787, 9.605, 12.917], [1.306, 1.414, 17.285], [1.823, 8.931, 18.31], [6.832, 5.309, 16.845], [5.69, 7.94, 15.774], [4.621, 9.005, 15.341], [9.728, 6.057, 17.328], [4.445, 6.654, 17.105], [0.304, 8.325, 16.883], [8.906, 4.593, 15.612], [5.578, 5.4, 20.589], [7.589, 8.018, 14.556], [0.81, 3.742, 16.166], [5.482, 10.235, 12.315], [3.59, 1.226, 16.6], [4.723, 4.717, 13.873], [3.177, 0.333, 18.71], [8.276, 8.253, 16.888]]}, "run_times": ["melt and quench of 2 cells with the learned potential PET-MAD, 64 runs (166 atoms): 2,109 to 5,119 s each on 4 vCPUs (AMD EPYC, Intel Xeon).", "r²SCAN relaxation, 128 runs (166 atoms): 110 to 1,414 s each on 16 vCPUs (AMD EPYC, Intel Xeon).", "HSE06 single point, 4 runs (166 atoms): 738 to 1,141 s each on 16 vCPUs (Intel Xeon)."]}